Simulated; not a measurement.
{"formula": "V(SO4)2", "space_group": "P1", "property": "relaxed structure and formation energy", "method": {"name": "r²SCAN+U (U = 1 eV on V)", "program": "dft", "known_error": "On oxides and halides with a U in our tests, it missed measured formation enthalpies by 0.03 eV per atom and volumes by 1% on average. Its competing phases and elements may have used any of our builds. Put on one zero, their energies agreed within 0.13 meV per atom in nine of ten, but about one magnetic run in fifty ended in another state."}, "notes": ["A learned potential took the relaxation's first steps, and DFT finished it. No distortion of lower symmetry was looked for, except any that an order of spins or orbitals brings, so the crystal may be unstable against one.", "The hull is built from a list of measured and predicted phases of these elements, in the same method. Most of those were relaxed by a learned potential and then loosely by DFT, which in a few left the potential's cell as it was.", "The energies of the metals with a U, and of O₂, F₂ and Cl₂, each have a shift that is fitted to measured formation enthalpies.", "A label such as V1 counts that element's sites, in the structure's order.", "The formation energy is relative to V's fitted energy, orthorhombic S₈ and O₂'s fitted energy.", "In our tests on six oxides and oxyhalides of Ti or V with one d electron, the gap in r²SCAN with a U was 0.1 to 0.7 eV too narrow in three, but about 0.8 too wide in the three whose measured gaps are only 0.1 to 0.2 eV.", "r²SCAN+U can choose the wrong magnetic order, or give one to a crystal that really has none.", "A U can give moments to a compound with one d electron that really has none, as it does the metal SrVO₃, and VO₂, whose ions really pair.", "With a U, an order of the d orbitals can distort a crystal far more than it really does."], "caution": "Some of these results are doubtful; see the notes after them.", "structure": {"cell": {"a": 8.059, "b": 8.117, "c": 8.723, "alpha": 63.12, "beta": 62.57, "gamma": 60.45}, "sites": [["V", "1a", 0, 0, 0], ["V", "1a", 0.1971, 0.2179, 0.3953], ["V", "1a", 0.5061, 0.5152, 0.4827], ["S", "1a", 0.108, 0.8209, 0.6798], ["S", "1a", 0.3127, 0.6162, 0.186], ["S", "1a", 0.4012, 0.121, 0.686], ["S", "1a", 0.5992, 0.9053, 0.177], ["S", "1a", 0.8084, 0.4125, 0.6849], ["S", "1a", 0.8827, 0.3309, 0.1823], ["O", "1a", 0.0044, 0.3986, 0.5365], ["O", "1a", 0.0219, 0.3158, 0.2617], ["O", "1a", 0.0606, 0.0253, 0.5564], ["O", "1a", 0.0702, 0.8485, 0.8599], ["O", "1a", 0.1063, 0.7553, 0.1758], ["O", "1a", 0.2498, 0.0648, 0.858], ["O", "1a", 0.3196, 0.4112, 0.2318], ["O", "1a", 0.3213, 0.631, 0.3492], ["O", "1a", 0.3296, 0.7113, 0.6208], ["O", "1a", 0.3533, 0.108, 0.5409], ["O", "1a", 0.3553, 0.3364, 0.648], ["O", "1a", 0.3916, 0.0272, 0.2631], ["O", "1a", 0.4684, 0.6554, 0.0272], ["O", "1a", 0.6031, 0.0012, 0.6755], ["O", "1a", 0.6211, 0.9084, 0.0054], ["O", "1a", 0.6388, 0.699, 0.3101], ["O", "1a", 0.6802, 0.38, 0.6224], ["O", "1a", 0.6858, 0.339, 0.3286], ["O", "1a", 0.7121, 0.5986, 0.7162], ["O", "1a", 0.7426, 0.975, 0.1716], ["O", "1a", 0.8455, 0.2386, 0.8454], ["O", "1a", 0.8728, 0.49, 0.0226], ["O", "1a", 0.9626, 0.1341, 0.1516], ["O", "1a", 0.9904, 0.7234, 0.7039]], "relaxed_in": "r²SCAN+U (U = 1 eV on V)", "before_relaxation": {"source": "a calculated one from the Materials Project", "space_group": "R3", "cell": {"a": 8.115, "c": 22.113}, "sites": [["V", "3a", 0, 0, 0], ["V", "3a", 0, 0, 0.2009], ["V", "3a", 0, 0, 0.5032], ["S", "9b", 0.0011, 0.2974, 0.1041], ["S", "9b", 0.0019, 0.7155, 0.6048], ["O", "9b", 0.0139, 0.2071, 0.0461], ["O", "9b", 0.0221, 0.8271, 0.9437], ["O", "9b", 0.0651, 0.8468, 0.2471], ["O", "9b", 0.0835, 0.8614, 0.5558], ["O", "9b", 0.1484, 0.7021, 0.326], ["O", "9b", 0.1608, 0.4491, 0.434], ["O", "9b", 0.1933, 0.4519, 0.8172], ["O", "9b", 0.2031, 0.4351, 0.1205]]}}, "values": {"formation_energy_eV_per_atom": -1.662, "energy_above_hull_meV_per_atom": 27, "band_gap_eV": 0.97, "gap_is_direct": false, "least_direct_gap_eV": 0.99, "density_g_per_cm3": 2.87, "volume_Å3_per_atom": 12.77, "magnetic_order": "ferromagnetic", "kind_of_order_is_decided_in_this_method": true, "net_moment_μB_per_formula_unit": 1.0, "dimensions_of_bonding": 3, "is_polar": true, "nearest_neighbours_Å": {"S–O": 1.41, "V–O": 1.83}, "neighbours": {"V1 and V3": "6 O at 1.83 to 2.00 Å [VO₆ octahedron, angles 82 to 101°]", "V2": "6 O at 1.83 to 1.98 Å [VO₆ octahedron, angles 85 to 93°]", "S1, S2, S3, S4, S5 and S6": "4 O at 1.41 to 1.56 Å", "O1, O2, O3, O4, O5, O6, O7, O8, O9, O10, O11, O12, O16, O17, O18, O20, O21 and O23": "1 S at 1.48 to 1.56 Å and 1 V at 1.83 to 2.00 Å (S–O–V 132 to 163°)", "O13, O14, O15, O19, O22 and O24": "1 S at 1.41 Å"}, "lowest_mixture_of_other_formulas": [{"formula": "V2(SO4)3", "space_group": "P2_1/c", "share_of_atoms": 0.386, "formation_energy_eV_per_atom": -1.86, "structure_is_from": "the Materials Project"}, {"formula": "V2O3(SO4)2", "space_group": "P2_1/c", "share_of_atoms": 0.341, "formation_energy_eV_per_atom": -1.835, "structure_is_from": "the Materials Project"}, {"formula": "SO3", "space_group": "P2_1/c", "share_of_atoms": 0.273, "formation_energy_eV_per_atom": -1.228, "structure_is_from": "the Materials Project"}], "energy_above_that_mixture_meV_per_atom": 18}, "notes_on_the_results": {"notes": ["The crystal's relaxation began in space group R3 with 33 atoms in the primitive cell, and didn't keep that symmetry.", "Through its 6 O, each V shares corners with 6 S. Through its 4 O, each S shares corners with 3 V.", "The crystal lies 27 meV per atom above another structure of this formula, one from the Materials Project in space group Pbca. That structure has a formation energy of −1.688 eV per atom and 11.8 Å³ per atom, and is listed with 88 atoms in its primitive cell. On its own mesh of k-points, that structure's gap is 1.2 eV in r²SCAN+U (a full calculation may find another magnetic order, and a gap that differs by about 1 eV).", "Occupations of the d shells' natural orbitals, out of 1 for each spin, with U = 1 eV on V: V1, majority 0.98, 0.32, 0.27, 0.26, 0.24 and minority 0.27, 0.25, 0.18, 0.17, 0.10; V2, majority 0.97, 0.33, 0.28, 0.25, 0.23 and minority 0.28, 0.26, 0.19, 0.17, 0.10; V3, majority 0.98, 0.33, 0.29, 0.25, 0.22 and minority 0.28, 0.26, 0.18, 0.16, 0.10.", "The electrons with a U may settle in several states, and this is the lowest that a search found in this cell. The orbitals with a U have less symmetry than the starting structure, and the atoms were free to follow.", "The band gap is indirect, from a point near k = (0.24, 0.24, −0.22) to the zone-boundary point k = (0.5, 0, 0.5). Both edges of the gap belong to the majority spin. The least direct gap within one spin lies at a point near k = (0.24, 0.24, −0.17). Here k is in the reciprocal axes of the conventional cell."]}, "run_times": {"relaxation_and_ground_state": ["The learned potential PET-OMat, first guess at the structure, which DFT may not use (33 atoms): 12 s on 4 vCPUs (AMD EPYC).", "r²SCAN+U single point, 3 runs (33 atoms, 25 k-points, spin-polarised): 37 s to 5.1 min each on 16 vCPUs (AMD EPYC), summing to 7.4 min.", "r²SCAN+U search for the lowest filling of the orbitals, 3 runs (33 atoms, spin-polarised, light settings): from 48 s (8 k-points) to 11 min (9 k-points) on 4 vCPUs (AMD EPYC), summing to 16 min.", "r²SCAN+U single point, 47 runs: from 17 s (33 atoms, 3×3×3 k-mesh, spin-polarised, light settings) to 4.2 min (66 atoms, 72 k-points, spin-polarised) on 16 vCPUs, summing to 40 min.", "r²SCAN+U relaxation, 2 runs (33 atoms, spin-polarised): 4.0 min (48 k-points, 19 steps) and 4.6 min (4×4×4 k-mesh, 16 steps) on 16 vCPUs (AMD EPYC).", "r²SCAN+U single point with band energies, 2 runs (33 atoms, 144 k-points, spin-polarised): 1.9 min (bands at 53 k-points) and 3.9 min (bands at 199 k-points) on 16 vCPUs (AMD EPYC).", "Together these used 18 vCPU-hours."]}}